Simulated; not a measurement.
{"formula": "RbZn(HSeO3)2Cl", "space_group": "P2/c", "property": "Seebeck coefficient against doping and temperature", "of": {"carriers": "holes"}, "method": {"name": "Boltzmann equation at a constant relaxation time, on HSE06's bands with spin–orbit coupling, as our own script fitted them to its levels and r²SCAN's", "program": "The DFT code and BoltzTraP2 26.3.1", "known_error": "In our only tests with gaps over 1 eV in r²SCAN, on three oxides and TiCoSb, whose gaps reach 2.2 eV, it fell short of all 14 measured coefficients, typically by a third."}, "notes": ["BoltzTraP2 interpolated the bands from 115 k-points that symmetry leaves distinct, and misses further points near the edges by about 3 meV.", "Each mass is that of one parabolic band with as many holes and the same conductivity or Seebeck coefficient.", "The values without an axis are for grains of all orientations side by side. In so low a symmetry the axes are the conductivity's principal ones, which are found anew at each doping and temperature.", "While one sign of carrier conducts, the coefficient depends on how the relaxation time changes with energy, and not on its length. The second set of values has scattering in proportion to the density of states, which in doped crystals missed measurements by more, nearly always falling short, and sometimes had the wrong sign.", "Doping only moves the Fermi level in the static crystal's bands, which is crude at 10²¹ per cm³. Phonon drag and polarons are left out, and whether the crystal can be so doped or so heated isn't calculated.", "The remaining notes are on the crystal's structure and ground state.", "The gap in r²SCAN is typically 20 to 30% too narrow, by our tests."], "caution": "Some of these results are doubtful; see the notes after them.", "structure": {"cell": {"a": 6.426, "b": 6.157, "c": 10.733, "beta": 103.28}, "sites": [["Rb", "2e", 0, 0.1628, 0.25], ["Zn", "2f", 0.5, 0.5605, 0.25], ["H", "4g", 0.0687, 0.341, 0.589], ["Se", "4g", 0.2954, 0.311, 0.9886], ["Cl", "2f", 0.5, 0.9338, 0.25], ["O", "4g", 0.0326, 0.2155, 0.926], ["O", "4g", 0.2463, 0.4523, 0.1157], ["O", "4g", 0.3135, 0.491, 0.3835]], "relaxed_in": "r²SCAN", "starting_structure": "a measured one from the Crystallography Open Database"}, "values": {"net_doping_per_cm3": [1e+18, 1e+19, 1e+20, 1e+21], "seebeck_coefficient_microvolt_per_K": {"300 K": [623, 426, 234, 98], "600 K": [730, 532, 336, 155], "900 K": [777, 579, 381, 189]}, "seebeck_coefficient_with_scattering_by_density_of_states_microvolt_per_K": {"300 K": [558, 360, 163, 8], "600 K": [652, 454, 258, 85], "900 K": [714, 516, 319, 135]}, "seebeck_coefficient_by_axis_microvolt_per_K": {"best conducting": {"300 K": [634, 436, 242, 100], "600 K": [739, 541, 345, 165], "900 K": [785, 586, 389, 196]}, "second": {"300 K": [594, 396, 207, 100], "600 K": [734, 536, 339, 153], "900 K": [778, 580, 382, 188]}, "third": {"300 K": [640, 443, 250, 92], "600 K": [707, 509, 314, 136], "900 K": [760, 562, 365, 175]}}, "conductivity_over_relaxation_time_1e18_per_ohm_m_s": {"300 K": [0.011, 0.11, 1.1, 7.7], "600 K": [0.0074, 0.074, 0.72, 5.9], "900 K": [0.0054, 0.054, 0.53, 4.7]}, "conductivity_over_relaxation_time_by_axis_1e18_per_ohm_m_s": {"best conducting": {"300 K": [0.015, 0.15, 1.5, 11], "600 K": [0.01, 0.1, 1.0, 8.7], "900 K": [0.008, 0.08, 0.79, 7.1]}, "second": {"300 K": [0.011, 0.1, 0.95, 6.8], "600 K": [0.0061, 0.061, 0.6, 5.0], "900 K": [0.0045, 0.045, 0.45, 3.9]}, "third": {"300 K": [0.0086, 0.086, 0.86, 5.3], "600 K": [0.0056, 0.056, 0.54, 4.0], "900 K": [0.0037, 0.037, 0.36, 3.0]}}, "fermi_level_below_the_valence_band_top_eV": {"300 K": [-0.12, -0.06, 0.0, 0.09], "600 K": [-0.32, -0.2, -0.08, 0.06], "900 K": [-0.54, -0.36, -0.18, 0.01]}, "conductivity_mass_in_electron_masses": {"300 K": [2.5, 2.5, 2.6, 3.7], "600 K": [3.8, 3.8, 3.9, 4.8], "900 K": [5.2, 5.2, 5.3, 6.0]}, "seebeck_mass_in_electron_masses": {"300 K": [2.7, 2.7, 2.8, 3.5], "600 K": [3.1, 3.1, 3.1, 3.2], "900 K": [3.0, 3.0, 3.0, 2.9]}, "highest_power_factor_over_relaxation_time_1e10_W_per_m_K2_s": {"300 K": 7.6, "600 K": 14, "900 K": 17}, "doping_at_that_power_factor_per_cm3": {"300 K": 6e+20, "600 K": 8e+20, "900 K": 1e+21}, "seebeck_coefficient_at_that_power_factor_microvolt_per_K": {"300 K": 123, "600 K": 175, "900 K": 189}, "gap_of_these_bands_eV": 5.9}, "ground_state": {"method": "r²SCAN", "program": "dft", "energy_above_hull_meV_per_atom": 0, "magnetic_order": "none"}, "notes_on_the_results": {"notes": ["The bands are r²SCAN's, corrected by a fit to HSE06's own levels at 48 k-points. Near the edges the fit misses a point that is left out of it by about 19 meV, on average.", "The bands have a gap of 5.90 eV, against a gap of 4.92 eV in r²SCAN with spin–orbit coupling.", "Within 0.3 eV of their top, the valence bands have maxima at the zone-boundary point k = (0, 0.5, 0) (one valley), at the zone-boundary point k = (0.5, 0, 0) (one valley, 0.07 eV lower) and at a point near k = (0.23, 0, −0.39) (2 valleys, 0.27 eV lower). Here k is in the reciprocal axes of the conventional cell. Near the valence band's top the fit misses one of HSE06's own levels by 66 meV, so a valley there may be only the fit's, and the holes' masses and coefficients may be well off. Valleys with a barrier of under 15 meV between them count as one.", "The highest power factor is sought among the dopings of 10¹⁷ to 10²¹ per cm³ that give the coefficient the carriers' own sign, and leave the Fermi level within 0.5 eV of the gap. At 900 K it is still rising at one of those limits."]}, "run_times": {"this_property": ["r²SCAN+SOC single point with band energies, 6 runs (26 atoms, 24 k-points): from 16 s (bands at 5 k-points) to 33 s (bands at 55 k-points) on 16 vCPUs, summing to 2.4 min.", "Gaussian-process model of a hybrid's correction to the bands, 4 runs: 1 to 2 s each on 4 vCPUs (Intel Xeon), summing to 7 s.", "HSE06+SOC single point with band energies, 6 runs (26 atoms, 12 k-points, light settings): from 50 s (bands at 6 k-points) to 4.0 min (bands at 9 k-points) on 32 vCPUs, summing to 14 min.", "BoltzTraP2, band interpolation and Boltzmann transport (26 atoms, 21 bands, 115 irreducible k-points): 5 s on 4 vCPUs (Intel Xeon).", "BoltzTraP2, band interpolation and search for valleys (26 atoms, 21 bands, 115 irreducible k-points): 2 s on 4 vCPUs (Intel Xeon).", "Together these used 8.2 vCPU-hours."]}}